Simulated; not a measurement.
{"material": "amorphous P₀.₈Ta₀.₂O₂.₅ on GaN", "family": "amorphous insulators on GaN and silicon carbide", "design": {"channel": "GaN", "host": "P", "guest": "Ta", "share": 0.2, "nitrogen": 0}, "what": "one periodic stack of amorphous P₀.₈Ta₀.₂O₂.₅ and GaN(0001), with two interfaces", "formula": "Ga120Ta6H18N120O84P24", "method": "Quenched from the melt with the learned potential PET-MAD, and partly relaxed in r²SCAN with the channel's inner planes held. The barriers use this stack's line-up, HSE06 edges for the channel, and dielectric-dependent PBE0 edges for the vibrating glass. The channel is two mirrored halves, whose backs are capped with hydrogen and face each other across a gap.", "check_against_measurements": {"summary": "Barriers for holes were compared with 18 photoemission values from three groups, mostly of simple oxides on GaN. A change of insulator within one group's values was 0.63 eV off, against 1.03 eV for predicting no change, but among the metal oxides alone it was hardly better than predicting no change. Barriers for electrons failed the same check (1.6 eV off, no better than no change), and oxynitrides, the interface's own dipole and the other properties are unchecked.", "properties": {"barrier for holes": {"bar": "missed, with an error in a change of 0.63 eV, where 0.5 was allowed and predicting no change gives 1.03", "least_change_taken_as_resolved": "0.65 eV"}}, "failed": {"barrier for electrons": "an error in a change of 1.63 eV, against a bar of 0.50 and 1.60 for predicting no change"}}, "known_limit": "Against 12 measured cases on GaN and SiC, ten of this method's conduction edges were within about 0.8 eV, as often high as low. MgO's was about 3 eV too low, and that of an oxide of Al and Ti 1.5 eV too high. So a change in the barrier for electrons between insulators was no better than predicting none.", "caveats": ["By our own rule, a cell is partly crystallised if its cations' strongest Bragg peak is over half a perfect crystal's. Glassy ones have 0.15 to 0.4 of it, and some lie between.", "The hybrid's gaps of these glasses can miss those of real films by about 2 eV either way. Silica's is 9.9 eV against a measured 8.9 (Afanas'ev and Stesmans, 2000), and MgO's barriers on GaN are 2.3 eV for holes and 0.1 for electrons, against a measured 1.2 and 2.8 (Supardan and colleagues, 2019)."], "quench_ps": 13.8, "partly_crystallised": false, "strongest_bragg_peak_of_the_cations": 0.211, "barriers_ev": {"electrons": 2.279, "holes": 1.934}, "r2scan_gap_at_one_k_point_ev": 0.15, "largest_force_left_ev_angstrom": 0.368, "structure_from_learned_potential": {"lattice_angstrom": [[9.567, 5.524, 0.0], [-9.567, 5.524, 0.0], [0.0, 0.0, 49.476]], "sites_fractional": [["Ga", 0.0006, 0.4991, 0.5681], ["Ga", 0.1684, 0.8316, 0.5659], ["Ga", 0.0003, 0.9978, 0.5658], ["Ga", 0.1715, 0.3317, 0.5675], ["Ga", 0.3312, 0.6593, 0.5676], ["Ga", 0.3335, 0.1625, 0.5679], ["Ga", 0.5035, 0.4978, 0.5659], ["Ga", 0.6651, 0.8326, 0.5674], ["Ga", 0.5078, 0.0017, 0.5674], ["Ga", 0.665, 0.3242, 0.5679], ["Ga", 0.8368, 0.6646, 0.564], ["Ga", 0.832, 0.1697, 0.5682], ["N", 0.1686, 0.6652, 0.5542], ["N", 0.3387, 0.9987, 0.5544], ["N", 0.1681, 0.1655, 0.5539], ["N", 0.3371, 0.4971, 0.5537], ["N", 0.4972, 0.827, 0.5552], ["N", 0.499, 0.329, 0.5549], ["N", 0.6682, 0.6679, 0.5533], ["N", 0.8323, 0.9998, 0.5558], ["N", 0.6695, 0.1658, 0.5518], ["N", 0.8318, 0.4939, 0.5545], ["N", 0.0012, 0.8317, 0.5526], ["N", 0.0053, 0.3345, 0.5553], ["Ga", 0.167, 0.6664, 0.5148], ["Ga", 0.3349, 0.0004, 0.5149], ["Ga", 0.1676, 0.1673, 0.5146], ["Ga", 0.3337, 0.4996, 0.5145], ["Ga", 0.4993, 0.8325, 0.5152], ["Ga", 0.5, 0.3321, 0.515], ["Ga", 0.6664, 0.6671, 0.5142], ["Ga", 0.8328, 0.0005, 0.5152], ["Ga", 0.6671, 0.1667, 0.514], ["Ga", 0.8328, 0.4978, 0.5148], ["Ga", 0.0004, 0.8334, 0.5138], ["Ga", 0.0006, 0.3335, 0.5154], ["N", 0.0, 0.5, 0.5017], ["N", 0.1667, 0.8333, 0.5017], ["N", 0.0, 0.0, 0.5017], ["N", 0.1667, 0.3333, 0.5017], ["N", 0.3333, 0.6667, 0.5017], ["N", 0.3333, 0.1667, 0.5017], ["N", 0.5, 0.5, 0.5017], ["N", 0.6667, 0.8333, 0.5017], ["N", 0.5, 0.0, 0.5017], ["N", 0.6667, 0.3333, 0.5017], ["N", 0.8333, 0.6667, 0.5017], ["N", 0.8333, 0.1667, 0.5017], ["Ga", 0.0, 0.5, 0.4621], ["Ga", 0.1667, 0.8333, 0.4621], ["Ga", 0.0, 0.0, 0.4621], ["Ga", 0.1667, 0.3333, 0.4621], ["Ga", 0.3333, 0.6667, 0.4621], ["Ga", 0.3333, 0.1667, 0.4621], ["Ga", 0.5, 0.5, 0.4621], ["Ga", 0.6667, 0.8333, 0.4621], ["Ga", 0.5, 0.0, 0.4621], ["Ga", 0.6667, 0.3333, 0.4621], ["Ga", 0.8333, 0.6667, 0.4621], ["Ga", 0.8333, 0.1667, 0.4621], ["N", 0.1667, 0.6667, 0.4492], ["N", 0.3333, 1.0, 0.4492], ["N", 0.1667, 0.1667, 0.4492], ["N", 0.3333, 0.5, 0.4492], ["N", 0.5, 0.8333, 0.4492], ["N", 0.5, 0.3333, 0.4492], ["N", 0.6667, 0.6667, 0.4492], ["N", 0.8333, 1.0, 0.4492], ["N", 0.6667, 0.1667, 0.4492], ["N", 0.8333, 0.5, 0.4492], ["N", 0.0, 0.8333, 0.4492], ["N", 1.0, 0.3333, 0.4492], ["Ga", 0.1667, 0.6667, 0.4096], ["Ga", 0.3333, 1.0, 0.4096], ["Ga", 0.1667, 0.1667, 0.4096], ["Ga", 0.3333, 0.5, 0.4096], ["Ga", 0.5, 0.8333, 0.4096], ["Ga", 0.5, 0.3333, 0.4096], ["Ga", 0.6667, 0.6667, 0.4096], ["Ga", 0.8333, 1.0, 0.4096], ["Ga", 0.6667, 0.1667, 0.4096], ["Ga", 0.8333, 0.5, 0.4096], ["Ga", 0.0, 0.8333, 0.4096], ["Ga", 1.0, 0.3333, 0.4096], ["N", 0.0, 0.5, 0.3967], ["N", 0.1667, 0.8333, 0.3967], ["N", 0.0, 0.0, 0.3967], ["N", 0.1667, 0.3333, 0.3967], ["N", 0.3333, 0.6667, 0.3967], ["N", 0.3333, 0.1667, 0.3967], ["N", 0.5, 0.5, 0.3967], ["N", 0.6667, 0.8333, 0.3967], ["N", 0.5, 0.0, 0.3967], ["N", 0.6667, 0.3333, 0.3967], ["N", 0.8333, 0.6667, 0.3967], ["N", 0.8333, 0.1667, 0.3967], ["Ga", 0.0, 0.5, 0.3571], ["Ga", 0.1667, 0.8333, 0.3571], ["Ga", 0.0, 0.0, 0.3571], ["Ga", 0.1667, 0.3333, 0.3571], ["Ga", 0.3333, 0.6667, 0.3571], ["Ga", 0.3333, 0.1667, 0.3571], ["Ga", 0.5, 0.5, 0.3571], ["Ga", 0.6667, 0.8333, 0.3571], ["Ga", 0.5, 0.0, 0.3571], ["Ga", 0.6667, 0.3333, 0.3571], ["Ga", 0.8333, 0.6667, 0.3571], ["Ga", 0.8333, 0.1667, 0.3571], ["N", 0.1667, 0.6667, 0.3442], ["N", 0.3333, 1.0, 0.3442], ["N", 0.1667, 0.1667, 0.3442], ["N", 0.3333, 0.5, 0.3442], ["N", 0.5, 0.8333, 0.3442], ["N", 0.5, 0.3333, 0.3442], ["N", 0.6667, 0.6667, 0.3442], ["N", 0.8333, 1.0, 0.3442], ["N", 0.6667, 0.1667, 0.3442], ["N", 0.8333, 0.5, 0.3442], ["N", 0.0, 0.8333, 0.3442], ["N", 1.0, 0.3333, 0.3442], ["H", 0.3333, 1.0, 0.3236], ["H", 0.1667, 0.1667, 0.3236], ["H", 0.3333, 0.5, 0.3236], ["H", 0.5, 0.8333, 0.3236], ["H", 0.6667, 0.6667, 0.3236], ["H", 0.6667, 0.1667, 0.3236], ["H", 0.8333, 0.5, 0.3236], ["H", 0.0, 0.8333, 0.3236], ["H", 1.0, 0.3333, 0.3236], ["Ga", 0.9999, 0.5099, 0.0007], ["Ga", 0.1622, 0.8306, 0.997], ["Ga", 0.0046, 0.0031, 0.9996], ["Ga", 0.1689, 0.3407, 0.9996], ["Ga", 0.3371, 0.6687, 0.0019], ["Ga", 0.3313, 0.1662, 0.001], ["Ga", 0.4977, 0.4992, 0.0044], ["Ga", 0.6688, 0.835, 0.0016], ["Ga", 0.4995, 0.9999, 0.0004], ["Ga", 0.6629, 0.3337, 0.001], ["Ga", 0.8295, 0.6623, 0.9996], ["Ga", 0.8337, 0.1681, 0.001], ["N", 0.1723, 0.6724, 0.0133], ["N", 0.3314, 0.9963, 0.0124], ["N", 0.1665, 0.1735, 0.0131], ["N", 0.3323, 0.501, 0.0145], ["N", 0.5024, 0.8356, 0.0137], ["N", 0.4966, 0.3296, 0.0146], ["N", 0.6671, 0.6694, 0.0139], ["N", 0.8379, 0.0027, 0.0131], ["N", 0.6659, 0.1684, 0.0128], ["N", 0.8285, 0.4981, 0.0139], ["N", 0.9966, 0.8302, 0.0118], ["N", 0.9989, 0.3387, 0.0115], ["Ga", 0.1677, 0.6686, 0.0524], ["Ga", 0.3326, 0.9986, 0.0519], ["Ga", 0.1667, 0.1679, 0.0523], ["Ga", 0.3325, 0.4997, 0.0534], ["Ga", 0.5003, 0.8337, 0.0528], ["Ga", 0.4994, 0.3318, 0.0533], ["Ga", 0.6679, 0.6678, 0.053], ["Ga", 0.8348, 0.0004, 0.0525], ["Ga", 0.6663, 0.167, 0.0525], ["Ga", 0.8326, 0.4999, 0.0528], ["Ga", 1.0, 0.8326, 0.0516], ["Ga", 0.0002, 0.3344, 0.052], ["N", 0.0, 0.5, 0.0654], ["N", 0.1667, 0.8333, 0.0654], ["N", 0.0, 0.0, 0.0654], ["N", 0.1667, 0.3333, 0.0654], ["N", 0.3333, 0.6667, 0.0654], ["N", 0.3333, 0.1667, 0.0654], ["N", 0.5, 0.5, 0.0654], ["N", 0.6667, 0.8333, 0.0654], ["N", 0.5, 0.0, 0.0654], ["N", 0.6667, 0.3333, 0.0654], ["N", 0.8333, 0.6667, 0.0654], ["N", 0.8333, 0.1667, 0.0654], ["Ga", 0.0, 0.5, 0.105], ["Ga", 0.1667, 0.8333, 0.105], ["Ga", 0.0, 0.0, 0.105], ["Ga", 0.1667, 0.3333, 0.105], ["Ga", 0.3333, 0.6667, 0.105], ["Ga", 0.3333, 0.1667, 0.105], ["Ga", 0.5, 0.5, 0.105], ["Ga", 0.6667, 0.8333, 0.105], ["Ga", 0.5, 0.0, 0.105], ["Ga", 0.6667, 0.3333, 0.105], ["Ga", 0.8333, 0.6667, 0.105], ["Ga", 0.8333, 0.1667, 0.105], ["N", 0.1667, 0.6667, 0.1179], ["N", 0.3333, 1.0, 0.1179], ["N", 0.1667, 0.1667, 0.1179], ["N", 0.3333, 0.5, 0.1179], ["N", 0.5, 0.8333, 0.1179], ["N", 0.5, 0.3333, 0.1179], ["N", 0.6667, 0.6667, 0.1179], ["N", 0.8333, 1.0, 0.1179], ["N", 0.6667, 0.1667, 0.1179], ["N", 0.8333, 0.5, 0.1179], ["N", 0.0, 0.8333, 0.1179], ["N", 1.0, 0.3333, 0.1179], ["Ga", 0.1667, 0.6667, 0.1575], ["Ga", 0.3333, 1.0, 0.1575], ["Ga", 0.1667, 0.1667, 0.1575], ["Ga", 0.3333, 0.5, 0.1575], ["Ga", 0.5, 0.8333, 0.1575], ["Ga", 0.5, 0.3333, 0.1575], ["Ga", 0.6667, 0.6667, 0.1575], ["Ga", 0.8333, 1.0, 0.1575], ["Ga", 0.6667, 0.1667, 0.1575], ["Ga", 0.8333, 0.5, 0.1575], ["Ga", 0.0, 0.8333, 0.1575], ["Ga", 1.0, 0.3333, 0.1575], ["N", 0.0, 0.5, 0.1704], ["N", 0.1667, 0.8333, 0.1704], ["N", 0.0, 0.0, 0.1704], ["N", 0.1667, 0.3333, 0.1704], ["N", 0.3333, 0.6667, 0.1704], ["N", 0.3333, 0.1667, 0.1704], ["N", 0.5, 0.5, 0.1704], ["N", 0.6667, 0.8333, 0.1704], ["N", 0.5, 0.0, 0.1704], ["N", 0.6667, 0.3333, 0.1704], ["N", 0.8333, 0.6667, 0.1704], ["N", 0.8333, 0.1667, 0.1704], ["Ga", 0.0, 0.5, 0.21], ["Ga", 0.1667, 0.8333, 0.21], ["Ga", 0.0, 0.0, 0.21], ["Ga", 0.1667, 0.3333, 0.21], ["Ga", 0.3333, 0.6667, 0.21], ["Ga", 0.3333, 0.1667, 0.21], ["Ga", 0.5, 0.5, 0.21], ["Ga", 0.6667, 0.8333, 0.21], ["Ga", 0.5, 0.0, 0.21], ["Ga", 0.6667, 0.3333, 0.21], ["Ga", 0.8333, 0.6667, 0.21], ["Ga", 0.8333, 0.1667, 0.21], ["N", 0.1667, 0.6667, 0.2229], ["N", 0.3333, 1.0, 0.2229], ["N", 0.1667, 0.1667, 0.2229], ["N", 0.3333, 0.5, 0.2229], ["N", 0.5, 0.8333, 0.2229], ["N", 0.5, 0.3333, 0.2229], ["N", 0.6667, 0.6667, 0.2229], ["N", 0.8333, 1.0, 0.2229], ["N", 0.6667, 0.1667, 0.2229], ["N", 0.8333, 0.5, 0.2229], ["N", 0.0, 0.8333, 0.2229], ["N", 1.0, 0.3333, 0.2229], ["H", 0.3333, 1.0, 0.2435], ["H", 0.1667, 0.1667, 0.2435], ["H", 0.3333, 0.5, 0.2435], ["H", 0.5, 0.8333, 0.2435], ["H", 0.6667, 0.6667, 0.2435], ["H", 0.6667, 0.1667, 0.2435], ["H", 0.8333, 0.5, 0.2435], ["H", 0.0, 0.8333, 0.2435], ["H", 1.0, 0.3333, 0.2435], ["O", 0.8047, 0.1339, 0.9637], ["O", 0.9413, 0.7866, 0.9219], ["Ta", 0.5269, 0.589, 0.9053], ["P", 0.016, 0.5255, 0.6335], ["O", 0.2209, 0.2375, 0.7423], ["O", 0.2706, 0.122, 0.6843], ["Ta", 0.9665, 0.7789, 0.8397], ["O", 0.006, 0.4705, 0.7187], ["P", 0.674, 0.9999, 0.9545], ["P", 0.6927, 0.828, 0.6441], ["P", 0.2561, 0.5307, 0.9465], ["O", 0.707, 0.0692, 0.8304], ["Ta", 0.5777, 0.6037, 0.8329], ["O", 0.4403, 0.7011, 0.8886], ["O", 0.4771, 0.4048, 0.8265], ["O", 0.1668, 0.8759, 0.9597], ["O", 0.3534, 0.6553, 0.9647], ["O", 0.9903, 0.6358, 0.8618], ["O", 0.1686, 0.8659, 0.8542], ["O", 0.5043, 0.4836, 0.9676], ["O", 0.5295, 0.5291, 0.8718], ["P", 0.1414, 0.7385, 0.8709], ["O", 0.0231, 0.5591, 0.6031], ["O", 0.6013, 0.4863, 0.9243], ["P", 0.8721, 0.8374, 0.9031], ["P", 0.187, 0.9826, 0.6735], ["P", 0.3926, 0.7154, 0.8606], ["O", 0.6614, 0.8147, 0.8369], ["O", 0.8938, 0.9883, 0.9093], ["O", 0.1774, 0.3959, 0.9632], ["O", 0.1645, 0.976, 0.7379], ["O", 0.0399, 0.8858, 0.687], ["O", 0.6478, 0.3613, 0.9636], ["P", 0.2666, 0.777, 0.6557], ["Ta", 0.0322, 0.6556, 0.9328], ["P", 0.9898, 0.5856, 0.7277], ["O", 0.7015, 0.6809, 0.6433], ["O", 0.3159, 0.6102, 0.6039], ["O", 0.9163, 0.77, 0.7646], ["P", 0.5981, 0.5201, 0.7722], ["O", 0.7688, 0.7713, 0.7174], ["P", 0.9044, 0.6424, 0.7775], ["O", 0.2559, 0.8877, 0.6747], ["O", 0.8881, 0.5173, 0.9188], ["O", 0.2684, 0.4516, 0.7011], ["O", 0.0277, 0.9998, 0.6026], ["O", 0.3514, 0.4974, 0.645], ["O", 0.6618, 0.1471, 0.6451], ["O", 0.1501, 0.8583, 0.6021], ["O", 0.2802, 0.1899, 0.8093], ["O", 0.8772, 0.2055, 0.8979], ["O", 0.9571, 0.6753, 0.807], ["P", 0.682, 0.6477, 0.6125], ["O", 0.7106, 0.9616, 0.8763], ["O", 0.2377, 0.9475, 0.7948], ["O", 0.526, 0.2123, 0.811], ["O", 0.3559, 0.8397, 0.6323], ["O", 0.1049, 0.6732, 0.6485], ["O", 0.9723, 0.0059, 0.7332], ["O", 0.0465, 0.0179, 0.9635], ["P", 0.4448, 0.2804, 0.8069], ["O", 0.0859, 0.0569, 0.7779], ["O", 0.6306, 0.2665, 0.603], ["O", 0.4829, 0.8727, 0.8522], ["O", 0.4026, 0.6196, 0.84], ["O", 0.2926, 0.1222, 0.6047], ["P", 0.6763, 0.1629, 0.6158], ["O", 0.5398, 0.9967, 0.9632], ["O", 0.1044, 0.742, 0.7268], ["O", 0.7608, 0.6493, 0.838], ["O", 0.8818, 0.443, 0.6464], ["Ta", 0.9781, 0.8286, 0.723], ["O", 0.6613, 0.7803, 0.606], ["O", 0.8173, 0.6653, 0.6015], ["O", 0.2372, 0.6782, 0.8601], ["O", 0.9122, 0.8409, 0.8734], ["O", 0.1174, 0.4591, 0.6364], ["P", 0.6513, 0.9426, 0.8459], ["O", 0.1358, 0.9748, 0.6432], ["O", 0.5518, 0.5159, 0.6036], ["O", 0.8283, 0.2142, 0.6035], ["O", 0.7086, 0.7491, 0.9066], ["O", 0.5664, 0.5579, 0.6922], ["O", 0.8646, 0.6081, 0.7209], ["O", 0.5845, 0.0168, 0.6005], ["O", 0.1856, 0.0401, 0.9206], ["P", 0.1693, 0.0287, 0.7993], ["O", 0.2996, 0.6934, 0.6764], ["O", 0.7384, 0.525, 0.7797], ["O", 0.3538, 0.5114, 0.9258], ["O", 0.4806, 0.3672, 0.7778], ["O", 0.7646, 0.6241, 0.9633], ["P", 0.6334, 0.4865, 0.955], ["O", 0.5913, 0.5599, 0.7436], ["O", 0.5824, 0.6161, 0.7929], ["P", 0.1236, 0.0889, 0.7447], ["P", 0.7994, 0.0558, 0.9006], ["O", 0.5619, 0.787, 0.6586], ["O", 0.9697, 0.5672, 0.7634], ["P", 0.6178, 0.66, 0.7156], ["O", 0.3111, 0.1404, 0.9646], ["O", 0.8245, 0.9574, 0.6448], ["O", 0.5111, 0.708, 0.717], ["O", 0.0075, 0.6064, 0.9699], ["O", 0.0501, 0.9579, 0.8224], ["O", 0.1648, 0.7605, 0.9007], ["O", 0.6757, 0.8682, 0.9641], ["P", 0.1788, 0.0235, 0.9499], ["P", 0.1551, 0.9911, 0.6124], ["O", 0.1582, 0.5655, 0.9314], ["Ta", 0.3935, 0.5851, 0.6826], ["P", 0.2533, 0.4799, 0.6218], ["O", 0.2106, 0.3487, 0.6047], ["O", 0.6757, 0.995, 0.9226]]}, "structure_after_r2scan": {"lattice_angstrom": [[9.567, 5.524, 0.0], [-9.567, 5.524, 0.0], [0.0, 0.0, 49.476]], "sites_fractional": [["Ga", 0.9998, 0.5026, 0.5678], ["Ga", 0.1672, 0.8338, 0.5665], ["Ga", 0.9993, 0.9997, 0.566], ["Ga", 0.1711, 0.3349, 0.5676], ["Ga", 0.3316, 0.6626, 0.567], ["Ga", 0.3321, 0.1642, 0.5682], ["Ga", 0.5033, 0.5014, 0.5659], ["Ga", 0.6658, 0.834, 0.5656], ["Ga", 0.5058, 0.0033, 0.5668], ["Ga", 0.6648, 0.326, 0.5682], ["Ga", 0.8341, 0.6663, 0.5657], ["Ga", 0.8311, 0.1702, 0.5678], ["N", 0.1681, 0.6683, 0.5542], ["N", 0.3361, 0.0006, 0.5544], ["N", 0.1675, 0.1682, 0.5542], ["N", 0.3364, 0.4995, 0.5536], ["N", 0.4971, 0.83, 0.5545], ["N", 0.4984, 0.3312, 0.5554], ["N", 0.6682, 0.6678, 0.5525], ["N", 0.8336, 0.0026, 0.5549], ["N", 0.6688, 0.1676, 0.5518], ["N", 0.8307, 0.4971, 0.5548], ["N", 0.9994, 0.8324, 0.5533], ["N", 0.0042, 0.3368, 0.5555], ["Ga", 0.1669, 0.6671, 0.5148], ["Ga", 0.3343, 0.0005, 0.515], ["Ga", 0.1674, 0.1676, 0.5149], ["Ga", 0.3338, 0.4999, 0.5146], ["Ga", 0.4991, 0.8329, 0.5149], ["Ga", 0.4999, 0.3325, 0.5153], ["Ga", 0.6669, 0.6668, 0.514], ["Ga", 0.8334, 0.001, 0.515], ["Ga", 0.6671, 0.167, 0.514], ["Ga", 0.8325, 0.4988, 0.5151], ["Ga", 0.9998, 0.833, 0.5143], ["Ga", 0.0005, 0.3338, 0.5155], ["N", 0.0, 0.5, 0.5017], ["N", 0.1667, 0.8333, 0.5017], ["N", 0.0, 0.0, 0.5017], ["N", 0.1667, 0.3333, 0.5017], ["N", 0.3333, 0.6667, 0.5017], ["N", 0.3333, 0.1667, 0.5017], ["N", 0.5, 0.5, 0.5017], ["N", 0.6667, 0.8333, 0.5017], ["N", 0.5, 0.0, 0.5017], ["N", 0.6667, 0.3333, 0.5017], ["N", 0.8333, 0.6667, 0.5017], ["N", 0.8333, 0.1667, 0.5017], ["Ga", 0.0, 0.5, 0.4621], ["Ga", 0.1667, 0.8333, 0.4621], ["Ga", 0.0, 0.0, 0.4621], ["Ga", 0.1667, 0.3333, 0.4621], ["Ga", 0.3333, 0.6667, 0.4621], ["Ga", 0.3333, 0.1667, 0.4621], ["Ga", 0.5, 0.5, 0.4621], ["Ga", 0.6667, 0.8333, 0.4621], ["Ga", 0.5, 0.0, 0.4621], ["Ga", 0.6667, 0.3333, 0.4621], ["Ga", 0.8333, 0.6667, 0.4621], ["Ga", 0.8333, 0.1667, 0.4621], ["N", 0.1667, 0.6667, 0.4492], ["N", 0.3333, 1.0, 0.4492], ["N", 0.1667, 0.1667, 0.4492], ["N", 0.3333, 0.5, 0.4492], ["N", 0.5, 0.8333, 0.4492], ["N", 0.5, 0.3333, 0.4492], ["N", 0.6667, 0.6667, 0.4492], ["N", 0.8333, 1.0, 0.4492], ["N", 0.6667, 0.1667, 0.4492], ["N", 0.8333, 0.5, 0.4492], ["N", 0.0, 0.8333, 0.4492], ["N", 1.0, 0.3333, 0.4492], ["Ga", 0.1667, 0.6667, 0.4096], ["Ga", 0.3333, 1.0, 0.4096], ["Ga", 0.1667, 0.1667, 0.4096], ["Ga", 0.3333, 0.5, 0.4096], ["Ga", 0.5, 0.8333, 0.4096], ["Ga", 0.5, 0.3333, 0.4096], ["Ga", 0.6667, 0.6667, 0.4096], ["Ga", 0.8333, 1.0, 0.4096], ["Ga", 0.6667, 0.1667, 0.4096], ["Ga", 0.8333, 0.5, 0.4096], ["Ga", 0.0, 0.8333, 0.4096], ["Ga", 1.0, 0.3333, 0.4096], ["N", 0.0, 0.5, 0.3967], ["N", 0.1667, 0.8333, 0.3967], ["N", 0.0, 0.0, 0.3967], ["N", 0.1667, 0.3333, 0.3967], ["N", 0.3333, 0.6667, 0.3967], ["N", 0.3333, 0.1667, 0.3967], ["N", 0.5, 0.5, 0.3967], ["N", 0.6667, 0.8333, 0.3967], ["N", 0.5, 0.0, 0.3967], ["N", 0.6667, 0.3333, 0.3967], ["N", 0.8333, 0.6667, 0.3967], ["N", 0.8333, 0.1667, 0.3967], ["Ga", 0.0, 0.5, 0.3571], ["Ga", 0.1667, 0.8333, 0.3571], ["Ga", 0.0, 0.0, 0.3571], ["Ga", 0.1667, 0.3333, 0.3571], ["Ga", 0.3333, 0.6667, 0.3571], ["Ga", 0.3333, 0.1667, 0.3571], ["Ga", 0.5, 0.5, 0.3571], ["Ga", 0.6667, 0.8333, 0.3571], ["Ga", 0.5, 0.0, 0.3571], ["Ga", 0.6667, 0.3333, 0.3571], ["Ga", 0.8333, 0.6667, 0.3571], ["Ga", 0.8333, 0.1667, 0.3571], ["N", 0.1667, 0.6667, 0.3442], ["N", 0.3333, 1.0, 0.3442], ["N", 0.1667, 0.1667, 0.3442], ["N", 0.3333, 0.5, 0.3442], ["N", 0.5, 0.8333, 0.3442], ["N", 0.5, 0.3333, 0.3442], ["N", 0.6667, 0.6667, 0.3442], ["N", 0.8333, 1.0, 0.3442], ["N", 0.6667, 0.1667, 0.3442], ["N", 0.8333, 0.5, 0.3442], ["N", 0.0, 0.8333, 0.3442], ["N", 1.0, 0.3333, 0.3442], ["H", 0.3333, 1.0, 0.3236], ["H", 0.1667, 0.1667, 0.3236], ["H", 0.3333, 0.5, 0.3236], ["H", 0.5, 0.8333, 0.3236], ["H", 0.6667, 0.6667, 0.3236], ["H", 0.6667, 0.1667, 0.3236], ["H", 0.8333, 0.5, 0.3236], ["H", 0.0, 0.8333, 0.3236], ["H", 1.0, 0.3333, 0.3236], ["Ga", 0.9985, 0.5068, 0.0004], ["Ga", 0.1643, 0.8315, 0.9979], ["Ga", 0.0038, 0.0006, 0.9993], ["Ga", 0.1679, 0.3387, 0.9996], ["Ga", 0.3354, 0.6665, 0.0012], ["Ga", 0.331, 0.1649, 0.0003], ["Ga", 0.4972, 0.4978, 0.004], ["Ga", 0.6687, 0.8341, 0.0012], ["Ga", 0.5009, 0.9992, 0.9996], ["Ga", 0.663, 0.3322, 0.0011], ["Ga", 0.8282, 0.6604, 0.9995], ["Ga", 0.8343, 0.1669, 0.0008], ["N", 0.1706, 0.6705, 0.0129], ["N", 0.3338, 0.9969, 0.0123], ["N", 0.1662, 0.1715, 0.0128], ["N", 0.332, 0.4999, 0.0143], ["N", 0.5013, 0.8338, 0.0131], ["N", 0.4959, 0.3282, 0.0144], ["N", 0.6665, 0.6684, 0.0136], ["N", 0.8379, 0.0013, 0.013], ["N", 0.6663, 0.167, 0.0126], ["N", 0.8285, 0.4974, 0.0139], ["N", 0.9962, 0.8282, 0.0119], ["N", 0.9988, 0.337, 0.0117], ["Ga", 0.1675, 0.6682, 0.0523], ["Ga", 0.3333, 0.999, 0.0519], ["Ga", 0.1667, 0.1677, 0.0522], ["Ga", 0.3325, 0.4997, 0.0533], ["Ga", 0.5, 0.8336, 0.0526], ["Ga", 0.4992, 0.3316, 0.0532], ["Ga", 0.6677, 0.6677, 0.0529], ["Ga", 0.8348, 0.0002, 0.0525], ["Ga", 0.6662, 0.1668, 0.0524], ["Ga", 0.8326, 0.4999, 0.0528], ["Ga", 0.9995, 0.8323, 0.0518], ["Ga", 0.0, 0.3342, 0.0521], ["N", 0.0, 0.5, 0.0654], ["N", 0.1667, 0.8333, 0.0654], ["N", 0.0, 0.0, 0.0654], ["N", 0.1667, 0.3333, 0.0654], ["N", 0.3333, 0.6667, 0.0654], ["N", 0.3333, 0.1667, 0.0654], ["N", 0.5, 0.5, 0.0654], ["N", 0.6667, 0.8333, 0.0654], ["N", 0.5, 0.0, 0.0654], ["N", 0.6667, 0.3333, 0.0654], ["N", 0.8333, 0.6667, 0.0654], ["N", 0.8333, 0.1667, 0.0654], ["Ga", 0.0, 0.5, 0.105], ["Ga", 0.1667, 0.8333, 0.105], ["Ga", 0.0, 0.0, 0.105], ["Ga", 0.1667, 0.3333, 0.105], ["Ga", 0.3333, 0.6667, 0.105], ["Ga", 0.3333, 0.1667, 0.105], ["Ga", 0.5, 0.5, 0.105], ["Ga", 0.6667, 0.8333, 0.105], ["Ga", 0.5, 0.0, 0.105], ["Ga", 0.6667, 0.3333, 0.105], ["Ga", 0.8333, 0.6667, 0.105], ["Ga", 0.8333, 0.1667, 0.105], ["N", 0.1667, 0.6667, 0.1179], ["N", 0.3333, 1.0, 0.1179], ["N", 0.1667, 0.1667, 0.1179], ["N", 0.3333, 0.5, 0.1179], ["N", 0.5, 0.8333, 0.1179], ["N", 0.5, 0.3333, 0.1179], ["N", 0.6667, 0.6667, 0.1179], ["N", 0.8333, 1.0, 0.1179], ["N", 0.6667, 0.1667, 0.1179], ["N", 0.8333, 0.5, 0.1179], ["N", 0.0, 0.8333, 0.1179], ["N", 1.0, 0.3333, 0.1179], ["Ga", 0.1667, 0.6667, 0.1575], ["Ga", 0.3333, 1.0, 0.1575], ["Ga", 0.1667, 0.1667, 0.1575], ["Ga", 0.3333, 0.5, 0.1575], ["Ga", 0.5, 0.8333, 0.1575], ["Ga", 0.5, 0.3333, 0.1575], ["Ga", 0.6667, 0.6667, 0.1575], ["Ga", 0.8333, 1.0, 0.1575], ["Ga", 0.6667, 0.1667, 0.1575], ["Ga", 0.8333, 0.5, 0.1575], ["Ga", 0.0, 0.8333, 0.1575], ["Ga", 1.0, 0.3333, 0.1575], ["N", 0.0, 0.5, 0.1704], ["N", 0.1667, 0.8333, 0.1704], ["N", 0.0, 0.0, 0.1704], ["N", 0.1667, 0.3333, 0.1704], ["N", 0.3333, 0.6667, 0.1704], ["N", 0.3333, 0.1667, 0.1704], ["N", 0.5, 0.5, 0.1704], ["N", 0.6667, 0.8333, 0.1704], ["N", 0.5, 0.0, 0.1704], ["N", 0.6667, 0.3333, 0.1704], ["N", 0.8333, 0.6667, 0.1704], ["N", 0.8333, 0.1667, 0.1704], ["Ga", 0.0, 0.5, 0.21], ["Ga", 0.1667, 0.8333, 0.21], ["Ga", 0.0, 0.0, 0.21], ["Ga", 0.1667, 0.3333, 0.21], ["Ga", 0.3333, 0.6667, 0.21], ["Ga", 0.3333, 0.1667, 0.21], ["Ga", 0.5, 0.5, 0.21], ["Ga", 0.6667, 0.8333, 0.21], ["Ga", 0.5, 0.0, 0.21], ["Ga", 0.6667, 0.3333, 0.21], ["Ga", 0.8333, 0.6667, 0.21], ["Ga", 0.8333, 0.1667, 0.21], ["N", 0.1667, 0.6667, 0.2229], ["N", 0.3333, 1.0, 0.2229], ["N", 0.1667, 0.1667, 0.2229], ["N", 0.3333, 0.5, 0.2229], ["N", 0.5, 0.8333, 0.2229], ["N", 0.5, 0.3333, 0.2229], ["N", 0.6667, 0.6667, 0.2229], ["N", 0.8333, 1.0, 0.2229], ["N", 0.6667, 0.1667, 0.2229], ["N", 0.8333, 0.5, 0.2229], ["N", 0.0, 0.8333, 0.2229], ["N", 1.0, 0.3333, 0.2229], ["H", 0.3333, 1.0, 0.2435], ["H", 0.1667, 0.1667, 0.2435], ["H", 0.3333, 0.5, 0.2435], ["H", 0.5, 0.8333, 0.2435], ["H", 0.6667, 0.6667, 0.2435], ["H", 0.6667, 0.1667, 0.2435], ["H", 0.8333, 0.5, 0.2435], ["H", 0.0, 0.8333, 0.2435], ["H", 1.0, 0.3333, 0.2435], ["O", 0.8097, 0.1331, 0.9634], ["O", 0.9338, 0.7664, 0.9219], ["Ta", 0.5185, 0.5731, 0.9052], ["P", 0.0069, 0.5296, 0.6331], ["O", 0.1461, 0.217, 0.743], ["O", 0.24, 0.1106, 0.6875], ["Ta", 0.9473, 0.747, 0.8388], ["O", 0.0067, 0.476, 0.7151], ["P", 0.6795, 0.9996, 0.9538], ["P", 0.6877, 0.8228, 0.657], ["P", 0.2504, 0.521, 0.946], ["O", 0.7259, 0.0447, 0.8278], ["Ta", 0.5609, 0.5743, 0.833], ["O", 0.4395, 0.6908, 0.8877], ["O", 0.4493, 0.3745, 0.827], ["O", 0.1646, 0.8658, 0.9605], ["O", 0.3451, 0.6483, 0.9639], ["O", 0.9918, 0.6158, 0.8593], ["O", 0.1547, 0.8536, 0.8534], ["O", 0.5026, 0.4799, 0.9672], ["O", 0.517, 0.5074, 0.8721], ["P", 0.138, 0.7284, 0.8693], ["O", 0.0162, 0.5644, 0.6027], ["O", 0.5997, 0.4752, 0.9242], ["P", 0.8623, 0.8148, 0.903], ["P", 0.163, 0.9738, 0.6755], ["P", 0.3962, 0.7095, 0.8596], ["O", 0.6606, 0.7878, 0.838], ["O", 0.8939, 0.9692, 0.9086], ["O", 0.1728, 0.3873, 0.963], ["O", 0.1211, 0.9672, 0.7373], ["O", 0.0108, 0.8718, 0.6867], ["O", 0.6429, 0.353, 0.9637], ["P", 0.2508, 0.7709, 0.6592], ["Ta", 0.0235, 0.6367, 0.9312], ["P", 0.975, 0.5784, 0.7257], ["O", 0.6754, 0.6846, 0.6437], ["O", 0.3078, 0.6177, 0.6036], ["O", 0.8777, 0.7366, 0.7638], ["P", 0.5734, 0.4829, 0.7729], ["O", 0.7274, 0.7346, 0.7169], ["P", 0.8781, 0.614, 0.7764], ["O", 0.2344, 0.8811, 0.6774], ["O", 0.884, 0.4991, 0.916], ["O", 0.2197, 0.4102, 0.6972], ["O", 0.0246, 0.0011, 0.6031], ["O", 0.3461, 0.5113, 0.6454], ["O", 0.6592, 0.1466, 0.6455], ["O", 0.1522, 0.8641, 0.6029], ["O", 0.2472, 0.1625, 0.8084], ["O", 0.8937, 0.1922, 0.8958], ["O", 0.9393, 0.6497, 0.8053], ["P", 0.6725, 0.6689, 0.6117], ["O", 0.7136, 0.9484, 0.8759], ["O", 0.1997, 0.9228, 0.7909], ["O", 0.4856, 0.1707, 0.8134], ["O", 0.3544, 0.8347, 0.638], ["O", 0.0937, 0.6765, 0.6485], ["O", 0.9145, 0.9713, 0.7344], ["O", 0.0421, 0.0069, 0.9631], ["P", 0.4127, 0.2462, 0.8083], ["O", 0.0412, 0.0326, 0.7791], ["O", 0.6409, 0.2784, 0.6037], ["O", 0.4929, 0.8645, 0.8505], ["O", 0.3979, 0.6072, 0.8393], ["O", 0.2885, 0.1269, 0.6052], ["P", 0.6684, 0.1611, 0.6163], ["O", 0.5452, 0.9977, 0.9622], ["O", 0.0803, 0.7374, 0.7273], ["O", 0.7432, 0.6135, 0.8372], ["O", 0.8714, 0.4457, 0.6453], ["Ta", 0.9422, 0.8087, 0.7226], ["O", 0.666, 0.7989, 0.6027], ["O", 0.8063, 0.6719, 0.6032], ["O", 0.245, 0.6831, 0.8583], ["O", 0.8939, 0.8066, 0.8733], ["O", 0.1097, 0.4649, 0.636], ["P", 0.6605, 0.9236, 0.845], ["O", 0.132, 0.9782, 0.6442], ["O", 0.542, 0.5337, 0.6034], ["O", 0.8157, 0.1944, 0.6037], ["O", 0.6997, 0.734, 0.9072], ["O", 0.5272, 0.5247, 0.6924], ["O", 0.8458, 0.5913, 0.7176], ["O", 0.5587, 0.02, 0.6016], ["O", 0.1799, 0.0199, 0.9205], ["P", 0.1329, 0.0026, 0.7981], ["O", 0.2707, 0.6785, 0.6802], ["O", 0.7154, 0.4899, 0.7801], ["O", 0.348, 0.4999, 0.9258], ["O", 0.4566, 0.3302, 0.7787], ["O", 0.763, 0.6158, 0.9631], ["P", 0.6306, 0.4792, 0.9549], ["O", 0.5675, 0.5153, 0.7436], ["O", 0.5601, 0.5828, 0.7928], ["P", 0.065, 0.0667, 0.7456], ["P", 0.807, 0.0439, 0.8996], ["O", 0.56, 0.7861, 0.6718], ["O", 0.9444, 0.5443, 0.7607], ["P", 0.5777, 0.6179, 0.717], ["O", 0.3066, 0.1323, 0.964], ["O", 0.8245, 0.9456, 0.6561], ["O", 0.465, 0.655, 0.7222], ["O", 0.9987, 0.5818, 0.9677], ["O", 0.0195, 0.9253, 0.822], ["O", 0.156, 0.7443, 0.8993], ["O", 0.6784, 0.8668, 0.9636], ["P", 0.1743, 0.0104, 0.95], ["P", 0.1526, 0.9947, 0.6132], ["O", 0.1539, 0.5517, 0.9295], ["Ta", 0.3548, 0.5593, 0.6851], ["P", 0.2479, 0.489, 0.6218], ["O", 0.2086, 0.3579, 0.6049], ["O", 0.6852, 0.9953, 0.922]]}, "definitions": "The barrier for holes is the channel's valence edge less the insulator's, and that for electrons is the insulator's conduction edge less the channel's. By our own rule, the glass's valence edge passes over one filled level for every 20 anions, which in oxides usually puts it 0.2 to 0.7 eV under the highest, and with nitrogen can put it further. Its conduction edge passes over up to as many empty levels that are spread over fewer than ten atoms.", "run_times": ["r²SCAN and HSE06 on the channel's crystal (4 atoms): 11 s on 16 vCPUs (Intel Xeon).", "melt, quench and vibrations of the glass with PET-MAD, 6 runs (105 atoms): 1,913 to 1,965 s each on 4 vCPUs (AMD EPYC).", "r²SCAN relaxation of the glass in the DFT code, 6 runs (105 atoms): 298 to 914 s each on 16 vCPUs (AMD EPYC, Intel Xeon).", "levels of the glass in the DFT code, once with HSE06 and twice with dielectric-dependent PBE0, 6 runs (105 atoms): 235 to 437 s each on 16 vCPUs (AMD EPYC, Intel Xeon).", "melt and quench of the insulator on the channel with PET-MAD, 10 runs (282 atoms): 1,233 to 5,911 s each on 16 vCPUs (AMD EPYC).", "r²SCAN relaxation of the stack in the DFT code, 10 runs (372 atoms): 541 to 1,121 s each on 16 vCPUs (AMD EPYC, Intel Xeon)."]}